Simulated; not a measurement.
{"formula": "CeTmS3", "space_group": "P2_1/m", "property": "a calculation that gave no result", "of": {"calculation": "a calculation under pressure"}, "method": {"name": "a calculation under pressure, for the crystal as relaxed in r²SCAN", "program": "Our DFT code for the ground state"}, "notes": ["The remaining notes are on the crystal's structure and ground state.", "Tm is calculated as trivalent, with its 4f electrons held in the core, so their moment and levels are left out. Its PAW file is pslibrary's, regenerated with an added f projector that was set by agreement with VASP.", "r²SCAN leaves the 4f electron of trivalent Ce at the Fermi level, which can make an insulator a metal. A partly filled 4f shell has several states in r²SCAN, and a calculation can end in one that is up to 0.1 eV per atom above the lowest.", "Beside the open 4f shell of trivalent Ce, Eu or Yb, the gap in r²SCAN usually opens at the 4f levels, and was 4 to 8 times too narrow in our tests on five oxides.", "r²SCAN can choose the wrong magnetic order, or give one to a crystal that really has none."], "caution": "The crystal's structure or ground state is in some doubt; see the notes after the results.", "structure": {"cell": {"a": 11, "b": 3.956, "c": 21.474, "beta": 101.3}, "sites": [["Ce", "2e", 0.0903, 0.25, 0.364], ["Ce", "2e", 0.2002, 0.25, 0.0371], ["Ce", "2e", 0.3089, 0.25, 0.2335], ["Ce", "2e", 0.6975, 0.25, 0.2661], ["Tm", "2e", 0.0295, 0.25, 0.8507], ["Tm", "2e", 0.1804, 0.25, 0.5461], ["Tm", "2e", 0.4464, 0.25, 0.9168], ["Tm", "2e", 0.522, 0.25, 0.5871], ["S", "2e", 0.0366, 0.25, 0.2294], ["S", "2e", 0.1254, 0.25, 0.6628], ["S", "2e", 0.2539, 0.25, 0.8246], ["S", "2e", 0.3648, 0.25, 0.4647], ["S", "2e", 0.4549, 0.25, 0.1346], ["S", "2e", 0.4935, 0.25, 0.7199], ["S", "2e", 0.6427, 0.25, 0.0137], ["S", "2e", 0.6576, 0.25, 0.4017], ["S", "2e", 0.7473, 0.25, 0.6728], ["S", "2e", 0.795, 0.25, 0.8648], ["S", "2e", 0.9139, 0.25, 0.536], ["S", "2e", 0.9422, 0.25, 0.0568]], "relaxed_in": "r²SCAN", "starting_structure": "a calculated one from the Materials Project"}, "ground_state": {"method": "r²SCAN", "program": "our DFT code", "energy_above_hull_meV_per_atom": 2, "magnetic_order_without_the_4f_moments_of_Tm": "ferromagnetic", "kind_of_order_is_decided_in_this_method": false}, "notes_on_the_results": {"notes": ["A strained cell's calculation didn't finish.", "The remaining notes are on the crystal's structure and ground state.", "The magnetic order is undecided, since the lowest states are too close to rank with confidence.", "A distortion to a lower symmetry shifts atoms by up to 0.03 Å, which is averaged out in the structure that is given."]}, "run_times": {"this_calculation": ["Our DFT code, r²SCAN relaxation in a fixed cell, with its SCF unconverged, 6 runs (80 atoms, 72 k-points, spin-polarised): 80 min to 1.8 h each on 32 vCPUs (Intel Xeon), summing to 9.0 h.", "Our DFT code, r²SCAN relaxation in a fixed cell, out of memory, 5 runs (80 atoms, 72 k-points, spin-polarised): 3 to 6 s each on 32 vCPUs (Intel Xeon), summing to 22 s.", "Together these used 287 vCPU-hours."]}}